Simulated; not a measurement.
{"formula": "Ba5Ga6", "space_group": "Cmmm", "property": "electric field gradients and quadrupole couplings", "method": {"name": "r²SCAN", "program": "dft", "known_error": "In our tests on 74 crystals, none a known magnet or with a U, 83 quadrupole couplings lay typically 10% from the measured ones, but small ones can be far off, and in four salts with nearly degenerate d orbitals Fe's Mössbauer splittings were mostly 1.6 to 3 times too large."}, "notes": ["The gradients are those of the magnetic state, whose order, uneven filling of the orbitals or slight distortion can give a site a gradient or an asymmetry that the structure's symmetry forbids. An NQR line leaves out the hyperfine field of that order, which would split it."], "caution": "Some of these results are doubtful; see the notes after them.", "values": {"sites": null}, "structure": {"cell": {"a": 4.46, "b": 33.593, "c": 4.974}, "sites": [["Ba", "2a", 0, 0, 0], ["Ba", "4i", 0, 0.3889, 0], ["Ba", "4j", 0, 0.1956, 0.5], ["Ga", "4i", 0, 0.271, 0], ["Ga", "4j", 0, 0.079, 0.5], ["Ga", "4j", 0, 0.4616, 0.5]], "relaxed_in": "r²SCAN", "starting_structure": "a calculated one from the Alexandria database"}, "ground_state": {"method": "r²SCAN", "program": "dft", "energy_above_hull_meV_per_atom": 34, "magnetic_order": "antiferromagnetic", "kind_of_order_is_decided_in_this_method": false}, "notes_on_the_results": {"notes": ["The gradients are for atoms at rest. Vzz is the tensor's principal value of largest size, in 10²¹ V/m², and η its asymmetry. C_Q is the size of eQVzz/h, for ⁶⁹Ga, which has spin 3/2 and Q = +171 mb (Stone, IAEA, INDC(NDS)-0833, 2021). A site's number counts its element's sites in the structure's order. None is given as a value, since a gradient at Ga didn't settle.", "At Ga1, Vzz = −3.32 along a and η = 0.92, so ⁶⁹Ga has C_Q = 13.7 MHz and its NQR line at 7.77 MHz.", "The gradient at Ga2 didn't settle, since its Vzz of about +5.36 changes by 1.55 on a coarser mesh of k-points.", "The gradient at Ga3 didn't settle, since its Vzz of about +4.67 changes by 1.61 on a coarser mesh of k-points.", "By Löwdin's projections, Ga1's p orbital along the axis of Vzz holds 0.74 electrons, and the two across it 0.76 each on average. These counts move charge from anions to cations, so they compare only between sites with like neighbours, and to about 0.03 electron. In our tests an imbalance of under 0.2 electron followed the gradient poorly.", "Vzz at other sites: Ba1 −6.51, Ba2 −5.05, Ba3 +3.71. Vzz at Ba1 is unsure, since it changes much with the k-points.", "At another element's site that isn't called unsure, a coarser mesh of k-points may change the gradient by up to a quarter, or by 0.04 × 10²¹ V/m² where it is small.", "The remaining notes are on the crystal's structure and ground state.", "The crystal lies 34 meV per atom above another structure of this formula, one from the Materials Project in space group P6_3/mcm.", "Only some starts reach its moments, and DFT often gives such a metal moments that the real one lacks, so this one's may not be real."]}, "run_times": {"this_property": ["r²SCAN single point with electric field gradients, 2 runs (11 atoms, spin-polarised): 4.0 min (630 k-points) and 4.3 min (400 k-points) on 16 vCPUs (AMD EPYC).", "r²SCAN single point, 2 runs (11 atoms, 400 k-points, spin-polarised): 2.9 to 8.7 min each on 16 vCPUs (Intel Xeon).", "Together these used 5.3 vCPU-hours."]}}